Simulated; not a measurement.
{"formula": "CsHgRuCl6", "space_group": "P312", "property": "altermagnetism and spin splitting", "method": {"name": "r²SCAN+rVV10", "program": "dft", "known_error": "Its classing of a given order agreed with a second analysis for all 137 antiferromagnets in our tests, so it is as sure as the calculated order and structure."}, "notes": ["These values belong to the calculated collinear order, which may well not be the real one, and another order would have others.", "The values leave out spin–orbit coupling.", "The remaining notes are on the crystal's structure and ground state.", "Without a U, the gap in r²SCAN+rVV10 of a compound with moments on an open d shell can be several times too narrow.", "With spin–orbit coupling a gap in r²SCAN+rVV10 is usually too narrow, so it needn't be nearer the real one than the gap without.", "The magnetic orders were compared without spin–orbit coupling, which is strong on Ru, and can change which is lowest.", "r²SCAN+rVV10 can choose the wrong magnetic order, or give one to a crystal that really has none."], "caution": "The crystal's structure or ground state is in some doubt; see the notes after the results.", "values": {"is_altermagnet": false, "largest_spin_moment_within_a_sphere_μB": 0.72}, "structure": {"cell": {"a": 6.618, "c": 7.58}, "sites": [["Cs", "1a", 0, 0, 0], ["Hg", "1d", "1/3", "2/3", 0.5], ["Ru", "1f", "2/3", "1/3", 0.5], ["Cl", "6l", 0.3769, 0.0379, 0.3221]], "relaxed_in": "r²SCAN+rVV10", "starting_structure": "a calculated one from the Alexandria database"}, "ground_state": {"method": "r²SCAN+rVV10", "program": "dft", "energy_above_hull_meV_per_atom": 62, "magnetic_order": "antiferromagnetic", "kind_of_order_is_decided_in_this_method": false}, "notes_on_the_results": {"notes": ["In the calculated order, spins are opposed in 2/3 of the Ru–Ru pairs at 6.62 Å and in all at 7.58 Å. The real crystal's pattern can be another.", "It isn't an altermagnet, since a translation takes one spin's atoms to the other's, which makes the two spins' bands the same at every k-point. None of the orders that were searched is one.", "The remaining notes are on the crystal's structure and ground state.", "The magnetic order is undecided, since the lowest states are too close to rank with confidence.", "The gap depends on the order: in r²SCAN+rVV10 and on the same k-points, another state, with a net moment of 1.0 μB per formula unit, has a gap that is 0.34 eV narrower."]}}